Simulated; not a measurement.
{"formula": "KNaSmTaO5", "space_group": "P4/nmm", "property": "point defect", "of": {"defect": "Na on K's site"}, "method": {"name": "r²SCAN supercell at one k-point, searched from several starting structures in PBEsol, relaxed in VASP, given its energies by single points in our DFT code, corrected for its size, and set against HSE06's band edges", "program": "VASP 6.6.1 for the supercells' structures, with our DFT code for their energies, our DFT code for the band edges and the permittivity, and pydefect 0.10.1 for the correction", "known_error": "This sort of defect wasn't checked systematically, but donors' levels deeper than 0.1 eV were 0.4 eV from measured ones on average, and anion vacancies' 0.6 eV, and localised holes were up to 0.8 eV too deep; formation energies were 0.5 eV off for Schottky and Frenkel pairs, nearly all in halides, and a like calculation of neutral oxygen vacancies was 0.8 eV off. All those tests but the oxygen vacancies' had VASP's energies for the supercells, and not our DFT code's. The cells weren't relaxed again in our DFT code, which would usually change the energies only slightly. A capture's relaxation and emission peak are more sensitive to that."}, "notes": ["Charges from +2 to −2 were calculated, in a supercell of 72 atoms whose images lie 11.4 Å apart. There, at one mean-value k-point, away from Γ, VASP relaxed 17 defect structures with PBEsol, and then, with r²SCAN, the best at each charge that the defect held. A relaxation stops, often at its first step in the second functional, once it is predicted to gain under 4 meV more in the first or 8 meV in the second, and that gain is counted. One that runs out of steps may have up to 50 meV left. The size correction (after Kumagai and Oba) uses a static permittivity of 12.2 to 12.8 by axis.", "An electron that might trap itself beside it wasn't sought. Only the nearest neighbours are listed, so longer bonds may be left out. In such a compound of Ta, HSE06's gap may be too wide as well as too narrow, and the levels' depths err with it. The edges' error also passes into the formation energies of charged states, and of those with a shallow or localised carrier.", "The remaining notes are on the crystal's structure and ground state.", "Sm is calculated as trivalent, with its 4f electrons held in the core, so their moment and levels are left out. Its PAW file is pslibrary's, regenerated with an added f projector that was set by agreement with VASP.", "Sm's empty 4f level may really lie below the conduction band, and narrow the gap.", "The gap in r²SCAN is usually too narrow, unless a real 4f level lies inside it.", "The ground state's values with spin–orbit coupling are our DFT code's without it, plus the changes that VASP finds in r²SCAN, since our DFT code can't add it with our PAW files that hold 4f electrons in the core."], "structure": {"origin_choice": 2, "cell": {"a": 5.691, "c": 8.226}, "sites": [["K", "2a", 0.75, 0.25, 0], ["Na", "2c", 0.25, 0.25, 0.2411], ["Sm", "2b", 0.75, 0.25, 0.5], ["Ta", "2c", 0.25, 0.25, 0.7407], ["O", "2c", 0.25, 0.25, 0.9649], ["O", "8j", 0.0187, 0.0187, 0.6693]], "relaxed_in": "r²SCAN", "starting_structure": "a calculated one from the Materials Project"}, "values": {"host_band_gap_eV": 5.08, "stable_charges": [1, 0], "transition_levels": [{"charges": "+1/0", "above_valence_band_eV": 0.99, "below_conduction_band_eV": 4.08, "kind": "hole localised at the defect"}], "formation_energy_with_fermi_level_at_valence_band_top_eV": {"+2": null, "+1": -0.41, "0": 0.59}, "formation_energy_with_fermi_level_in_mid_gap_eV": 0.59, "growth_for_these_energies": {"favours_the_defect": "most", "chemical_potentials_from_elements_at_0_K_eV": {"Na": -2.19, "K": -2.24}, "in_equilibrium_with": ["solid Na₃TaO₄ (structure by analogy)", "solid Sm₃TaO₇ from the Materials Project"]}, "opposite_growth": {"chemical_potentials_from_elements_at_0_K_eV": {"Na": -0.41, "K": -0.09}, "in_equilibrium_with": ["solid K₃TaO₄ (structure by analogy)", "solid KTaO₃ from the Materials Project", "solid K₂Na₂Sm₄Ta₂O₁₃ from the Materials Project"], "adds_to_formation_energy_eV": 0.37}, "unpaired_electrons": {"+1": 1, "0": 0}, "capture_of_a_carrier": {"charge_before": 1, "captures": "electron", "zero_phonon_line_eV": 4.08, "relaxation_energy_eV": 1.81, "mean_phonon_energy_meV": 48, "huang_rhys_factor": 38.0, "classical_barrier_to_nonradiative_capture_eV": 0.71, "emission_peak_if_radiative_eV": 2.27, "emission_width_at_300_K_eV": 0.81}}, "ground_state": {"method": "r²SCAN", "program": "our DFT code", "energy_above_hull_meV_per_atom": 0, "magnetic_order_without_4f_moments": "none"}, "notes_on_the_results": {"notes": ["Aligned by the mean electrostatic potential, HSE06's valence-band top lies 0.71 eV below r²SCAN's, and its conduction-band bottom 0.31 eV above r²SCAN's, whose gap is 4.05 eV with the supercell's settings. These values leave out spin–orbit coupling, which hardly changes the ground state's gap. The 4f electrons of Sm are held in the core, so any band edge, level or trapping that they would bring is left out. Unless it is said below, a deep level stays put while those edges move, so its depth changes by that edge's shift.", "The formation energies and levels are from single points in our DFT code with r²SCAN, at the same k-point, on the structures that VASP relaxed: the perfect cell's and the defect's at charges of +2, +1 and 0, and also as the trapped hole distorts it. The elements' energies are our DFT code's too, as the chemical potentials are. The structures, the spins, the orbitals that decide which states count and the relaxation that follows a capture are VASP's. So are r²SCAN's own gap and band edges above, and the energy by which the perfect crystal traps a carrier, which therefore compares only roughly with the energies here. Our DFT code holds the 4f electrons of Sm in the core too, with an f projector that was set by agreement with VASP.", "At the level (+1/0) the hole is localised on a pair of O that were 2.63 Å apart. Its energy is taken from the orbital that it empties, in the distorted cell with that orbital filled, since r²SCAN would spread it out, and moves with the valence-band top from r²SCAN to HSE06.", "At a charge of 0, it has 12 O at 2.70 to 3.43 Å and 4 Na at 3.43 to 3.48 Å, where K had 12 O at 2.86 to 3.39 Å and 4 Na at 3.47 Å. At a charge of +1 the defect has the localised hole. It is shared by two O, which close from 2.63 to 2.24 Å and hold 45% of its orbital each.", "At a charge of +2 it or the atoms near it can rearrange, but the best such structure that was found didn't come out stable: it has 8 O at 2.33 to 3.30 Å and 3 Na at 3.00 to 3.56 Å, where K had 12 O at 2.86 to 3.39 Å and 4 Na at 3.47 Å (of which 1 Na is now 3.72 Å away and 4 O are now 3.10 to 4.12 Å away), and lies 0.5 Å off the site, and one O atom has moved 1.8 Å towards the defect's site, and two O have formed a bond of 1.52 Å.", "At a charge of +1 the defect can capture an electron from the conduction-band bottom, which frees 4.08 eV. The atoms then move, by 6.3 amu^½ Å in mass-weighted distance, and give 1.81 eV to phonons, so the emission peaks at 2.27 eV. Of that relaxation, 0.41 eV is the correction for the cell's size, mostly for the ions' polarisation beyond it. The motion and its forces are only those within the cell. By the forces that set off that motion, the phonons' mean energy is 48 meV, and so the Huang–Rhys factor is 38. That makes the band 0.69 eV wide at half its height in the cold, and 0.81 eV at 300 K. The two states' parabolas cross 0.71 eV up, which is the classical barrier to capture without light. Any error in HSE06's gap passes into these energies. Stiff modes rule the phonons' mean energy, so the Huang–Rhys factor is a lower bound. In our tests in GaN, this method's emission peaks were 0.15 to 0.9 eV too low.", "By this method a hole also traps itself in the perfect crystal, by 0.81 eV, so no more than the rest of its depth binds it to the defect.", "O₂ is taken as no richer than at 1000 K and 1 bar, and all else is at 0 K. With the Fermi level near enough to the valence-band top its energy is below zero, so it would form until it had pushed the Fermi level back.", "With two or more holes, this defect may have a lower structure than the search found, since the atoms around it can then bond or move in more ways than were tried. So the values that this is likeliest to change aren't given, and the others are for the structures that were found."]}, "run_times": {"this_property": ["Our DFT code, r²SCAN single point (18 atoms, 36 k-points): 11 s on 4 vCPUs (Intel Xeon).", "Our DFT code, HSE06 single point (18 atoms, 32 k-points): 41 s on 16 vCPUs (Intel Xeon).", "Our DFT code, r²SCAN single point with band energies (18 atoms, 64 k-points, bands at 4 k-points): 17 s on 4 vCPUs (Intel Xeon).", "Our DFT code, r²SCAN DFPT Γ-point phonons, permittivity and Born charges with their ground state (18 atoms, 36 k-points): 3.5 min on 16 vCPUs (AMD EPYC).", "pydefect, finite-size charge corrections, 18 runs: 2 to 4 s each on 4 vCPUs, summing to 42 s.", "Our DFT code, r²SCAN single point, 5 runs (72 atoms, 1 k-point): from 8 s to 40 s (spin-polarised, charged cell) on 16 vCPUs (Intel Xeon), summing to 1.8 min.", "Our DFT code, r²SCAN single point with band energies (18 atoms, 64 k-points, bands at 14 k-points): 5 s on 16 vCPUs (Intel Xeon).", "Its runs, timed or not, include those on the perfect crystal, and any on an element, but not those behind its hull of competing phases."]}}